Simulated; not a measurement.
{"formula": "CuFeP2O7", "space_group": "P1", "property": "dielectric response", "method": {"name": "PBEsol+U (U = 7 eV on Cu and 3.5 eV on Fe) perturbation theory, at 0 K, in its magnetic order and averaged over that order's domains", "program": "dft", "known_error": "In our tests of PBEsol on magnetic insulators, nearly all with a U, the electronic permittivity was typically 17% above the measured one (17 crystals, whose mean errors ran from 5 to 40%), and the static one typically 15% off, mostly too high, and at worst by about 43% (19, many measured at room temperature)."}, "notes": ["The indices and the reflectance, at normal incidence, hold well below the gap and above the vibrations, and the polarisability is by Clausius and Mossotti's relation. A single permittivity is a mean over directions, and the single index and the reflectance follow from the mean electronic permittivity. The principal indices are listed lowest first, and the birefringence is their spread.", "Tensors have x along a and y in the plane of a and b.", "The listed frequencies are harmonic, at Γ and transverse, with each degenerate set given once. Stability away from Γ wasn't calculated.", "The static permittivity is for a cell that keeps its shape, so it leaves out any part from a piezoelectric strain.", "The remaining notes are on the crystal's structure and ground state.", "r²SCAN binds monovalent Cu in oxides too weakly against divalent Cu and the metal, by about 0.1 eV for each Cu atom in our test against measurement. So it makes Cu₂O unstable against CuO and Cu, though the real one is stable.", "r²SCAN+U can choose the wrong magnetic order, or give one to a crystal that really has none.", "With a U, an order of the d orbitals can distort a crystal far more than it really does."], "caution": "Some of these results are doubtful; see the notes after them.", "values": {"static_permittivity": 13.8, "electronic_permittivity": 4.39, "ionic_permittivity": 9.38, "refractive_index": 2.1, "principal_refractive_indices": [2.073, 2.087, 2.127], "birefringence": 0.055, "reflectance_below_the_gap": 0.125, "electronic_polarisability_Å3_per_formula_unit": 15.2, "static_permittivity_tensor": [[17.2, 0, -3.5], [0, 10.4, 0], [-3.5, 0, 13.7]], "electronic_permittivity_tensor": [[4.46, 0, 0.11], [0, 4.35, 0], [0.11, 0, 4.36]], "born_charges_e": [{"site": "Cu", "mean": 1.34, "tensor": [[1.32, 0, 0.14], [0, 1.46, 0], [0.29, 0, 1.25]]}, {"site": "Fe", "mean": 4.23, "tensor": [[4.17, 0, 0.16], [0, 4.3, 0], [0.12, 0, 4.23]]}, {"site": "P", "mean": 4.32, "tensor": [[4.33, 0.48, -0.15], [0.59, 4.07, 0.49], [0.06, 0.27, 4.56]]}, {"site": "O1", "mean": -2.1, "tensor": [[-3.69, 0, 0.77], [0, -1.23, 0], [0.73, 0, -1.39]]}, {"site": "O2", "mean": -2.0, "tensor": [[-1.61, 0.25, -0.82], [0.32, -1.61, 0.39], [-0.91, 0.36, -2.79]]}, {"site": "O3", "mean": -2.07, "tensor": [[-1.38, -0.6, -0.28], [-0.56, -2.93, -1.12], [-0.32, -1.27, -1.9]]}, {"site": "O4", "mean": -1.99, "tensor": [[-2.23, 0.65, 0.71], [0.45, -1.81, -0.65], [0.6, -0.72, -1.92]]}], "infrared_active_frequencies_cm-1": [49, 113, 116, 136, 149, 188, 209, 210, 236, 246, 322, 339, 339, 362, 407, 425, 450, 490, 493, 502, 546, 552, 691, 887, 986, 997, 1009, 1028, 1067, 1080], "permittivity_that_each_adds": [2.21, 0.16, 0.11, 0.05, 0.16, 0.02, 0.61, 1.47, 0.31, 1.47, 0.29, 0.19, 0.42, 0.02, 0.03, 0.0, 0.41, 0.02, 0.03, 0.02, 0.04, 0.18, 0.04, 0.32, 0.1, 0.02, 0.32, 0.0, 0.12, 0.23], "other_optical_frequencies_cm-1": [], "highest_polar_longitudinal_frequency_cm-1": 1186}, "structure": {"cell": {"a": 4.526, "b": 5.246, "c": 5.406, "alpha": 102.56, "beta": 99.16, "gamma": 100.17}, "sites": [["Cu", "1a", 0, 0, 0], ["Fe", "1a", 0.0027, 0.6259, 0.3877], ["P", "1a", 0.4217, 0.5039, 0.9059], ["P", "1a", 0.6048, 0.0837, 0.4915], ["O", "1a", 0.2282, 0.3736, 0.0716], ["O", "1a", 0.2493, 0.6463, 0.7397], ["O", "1a", 0.2993, 0.9255, 0.317], ["O", "1a", 0.5215, 0.2576, 0.7369], ["O", "1a", 0.7271, 0.6868, 0.0622], ["O", "1a", 0.7797, 0.2564, 0.3498], ["O", "1a", 0.8006, 0.9114, 0.6102]], "relaxed_in": "r²SCAN+U (U = 2.5 eV on Fe)", "starting_structure": "a calculated one from the Open Quantum Materials Database"}, "ground_state": {"method": "r²SCAN+U", "program": "dft", "energy_above_hull_meV_per_atom": 20, "magnetic_order": "antiferromagnetic"}, "notes_on_the_results": {"notes": ["In r²SCAN+U the gap is under 0.3 eV, so the crystal was relaxed again in PBEsol+U, with a U of 7 eV on Cu and 3.5 eV on Fe. These results are for that crystal, and the structure that is given is the one from which it began. The new cell is 0.8% smaller, with the space group C2, and its gap on the k-mesh is 1.07 eV. Any axes, sites and symmetries in these results are that group's.", "The k-mesh may be coarse for the vibrations. It wasn't refined further, since a small error in their forces would change the static permittivity by under 4%.", "The least direct gap is only 1.06 eV in PBEsol+U, whose gaps are usually too narrow, so the electronic permittivity and the figures that grow with it may be too large. In our tests r²SCAN's ε∞ was 7% above measurement in GaAs, but 29% in Cu₂O, whose band edge has d states.", "Of the 9.38 that the ions add to the mean permittivity, 2.21 comes from the vibration at 49 cm⁻¹ (kinetic energy 77% Cu and 13% O), 1.47 from that at 246 cm⁻¹ (44% O and 42% Fe) and 1.47 from that at 210 cm⁻¹ (66% Fe and 25% O). The polar vibrations' mean frequency, weighted by what each adds and taken over inverse squares, is 95 cm⁻¹.", "The lowest optical vibration's kinetic energy is 77% Cu and 13% O, and the highest one's 68% O and 32% P.", "With so narrow a gap the electronic permittivity can be far off.", "The remaining notes are on the crystal's structure and ground state.", "The crystal's relaxation began in space group C2 with 11 atoms in the primitive cell, and didn't keep that symmetry.", "The crystal has moments on Cu, which has no U, and in our tests on such compounds so narrow a gap in r²SCAN+U was typically a seventh of HSE06's."]}, "run_times": {"this_property": ["PBEsol+U single point, 2 runs (22 atoms, 40 k-points, spin-polarised): 34 to 40 s each on 4 vCPUs (Intel Xeon).", "PBEsol+U single point (22 atoms, 168 k-points, spin-polarised): 27 s on 16 vCPUs (AMD EPYC).", "PBEsol+U search for the lowest filling of the orbitals (22 atoms, 18 k-points, spin-polarised, light settings): 2.7 min on 4 vCPUs (Intel Xeon).", "PBEsol+U relaxation (22 atoms, 100 k-points, spin-polarised, 10 steps): 2.0 min on 16 vCPUs (Intel Xeon).", "PBEsol+U single point with band energies, 3 runs (22 atoms, 168 k-points, spin-polarised): from 44 s (bands at 15 k-points) to 84 s (bands at 170 k-points) on 16 vCPUs (Intel Xeon), summing to 3.4 min.", "PBEsol+U DFPT Γ-point phonons, permittivity and Born charges with their ground state (22 atoms, 112 k-points, further k-points of its own for the field's response, spin-polarised): 8.0 min on 16 vCPUs (Intel Xeon).", "Together these used 4.0 vCPU-hours."]}}